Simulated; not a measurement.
{"formula": "Y3SbSe2", "space_group": "P-3m1", "property": "Bader charges", "method": {"name": "r²SCAN+rVV10, with Bader's analysis of the density", "program": "our DFT code", "known_error": "In our tests on over 100 crystals, our DFT code's and VASP's mean charges of an element differed by 0.01 e in the median, and by about 0.3 e at most, in perchlorates, where our DFT code's match a calculation with all the electrons."}, "notes": ["A Bader charge is not an oxidation state: in a salt it's usually smaller, and in an alloy it also counts how the atoms share the space.", "Our own script averages the atoms' charges, and gives any maximum of the density on a bond between two like atoms of a non-metal or metalloid to those atoms.", "Electrons between the atoms, as in an electride, count as an atom's unless the density has a maximum there.", "The values leave out spin–orbit coupling."], "values": {"mean_charges_e": {"Y": 1.7, "Sb": -1.8, "Se": -1.65}, "mean_basin_volumes_Å3": {"Y": 16.4, "Sb": 39.5, "Se": 32.3}}, "structure": {"cell": {"a": 4.176, "c": 10.143}, "sites": [["Y", "1a", 0, 0, 0], ["Y", "2d", "1/3", "2/3", 0.3203], ["Sb", "1b", 0, 0, 0.5], ["Se", "2d", "1/3", "2/3", 0.8411]], "relaxed_in": "r²SCAN+rVV10", "starting_structure": "a calculated one from the Open Quantum Materials Database"}, "ground_state": {"method": "r²SCAN+rVV10", "program": "our DFT code", "energy_above_hull_meV_per_atom": 11, "magnetic_order": "none"}, "run_times": {"this_property": ["Our DFT code, r²SCAN+rVV10 single point with Bader charges (6 atoms, 576 k-points): 18 s on 4 vCPUs (AMD EPYC)."]}}